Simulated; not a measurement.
{"formula": "ScNi9Sn2", "space_group": "P4/mmm", "property": "relaxed structure and formation energy", "method": {"name": "r²SCAN", "program": "dft", "known_error": "On magnetic metals in our tests, it missed measured formation enthalpies by 0.08 eV per atom and volumes by 2% on average. Its competing phases and elements may have used any of our builds. Put on one zero, their energies agreed within 0.13 meV per atom in nine of ten, but about one magnetic run in fifty ended in another state."}, "notes": ["A learned potential took the relaxation's first steps, and DFT finished it. No distortion of lower symmetry was looked for, except any that an order of spins or orbitals brings, so the crystal may be unstable against one.", "The values with spin–orbit coupling rest on a further run, with no atom moved and the spins started along c. All the others leave it out.", "The hull is built from a list of measured and predicted phases of these elements, in the same method. Most of those were relaxed by a learned potential and then loosely by DFT, which in a few left the potential's cell as it was.", "In our tests the cohesive energies of 22 transition metals missed by 0.4 eV per atom on average, and a compound carries its elements' errors in proportion.", "The states at the Fermi level are averaged over about 0.1 eV.", "A label such as Ni1 counts that element's sites, in the structure's order.", "The formation energy is relative to hcp Sc (ferromagnetic in r²SCAN, unlike the real metal; the moments lower that metal by about 40 meV per Sc atom), ferromagnetic fcc Ni and grey Sn.", "Our list of phases has no other structure of this formula, so none was compared.", "r²SCAN puts grey tin, the reference for Sn, about 0.1 eV per atom too far below white tin, the metal (against the real difference in Mehl et al., arXiv:2010.07168). So a metal's formation energy can be about 0.1 eV too high for each Sn atom, as our fit to measured intermetallics also finds, with a wide scatter. That changes its energy above the hull only where elemental Sn is a competing phase."], "caution": "Some of these results are doubtful; see the notes after them.", "structure": {"cell": {"a": 3.695, "c": 10.983}, "sites": [["Sc", "1a", 0, 0, 0], ["Ni", "1c", 0.5, 0.5, 0], ["Ni", "2e", 0, 0.5, 0.5], ["Ni", "2h", 0.5, 0.5, 0.3347], ["Ni", "4i", 0, 0.5, 0.1662], ["Sn", "2g", 0, 0, 0.3324]], "relaxed_in": "r²SCAN", "before_relaxation": {"source": "a calculated one from the Alexandria database", "space_group": "P4/mmm", "cell": {"a": 3.738, "c": 11.102}, "sites": [["Sc", "1a", 0, 0, 0], ["Ni", "1c", 0.5, 0.5, 0], ["Ni", "2e", 0, 0.5, 0.5], ["Ni", "2h", 0.5, 0.5, 0.3343], ["Ni", "4i", 0, 0.5, 0.1665], ["Sn", "2g", 0, 0, 0.3319]]}}, "values": {"formation_energy_eV_per_atom": -0.206, "energy_above_hull_meV_per_atom": 28, "cohesive_energy_eV_per_atom": 4.58, "band_gap_eV": 0.0, "states_at_fermi_level_per_eV_per_atom": 0.61, "unenhanced_sommerfeld_coefficient_mJ_per_K2_per_mol_of_atoms": 1.43, "density_g_per_cm3": 8.98, "volume_Å3_per_atom": 12.5, "magnetic_order": "ferromagnetic", "kind_of_order_is_decided_in_this_method": false, "net_moment_μB_per_formula_unit": 0.92, "formation_energy_with_spin_orbit_eV_per_atom": -0.206, "band_gap_with_spin_orbit_eV": 0.0, "states_at_fermi_level_with_spin_orbit_per_eV_per_atom": 0.6, "dimensions_of_bonding": 3, "is_polar": false, "nearest_neighbours_Å": {"Ni–Ni": 2.59, "Ni–Sn": 2.6, "Sc–Ni": 2.6}, "neighbours": {"Sc": "12 Ni (8 at 2.60 and 4 at 2.61 Å) [cuboctahedron]", "Ni1": "8 Ni at 2.60 Å and 4 Sc at 2.61 Å [cuboctahedron]", "Ni2": "8 Ni (4 at 2.59 and 4 at 2.61 Å) and 4 Sn at 2.61 Å [cuboctahedron]", "Ni3": "8 Ni (4 at 2.59 and 4 at 2.61 Å) and 4 Sn at 2.61 Å [cuboctahedron]", "Ni4": "2 Sc at 2.60 Å, 8 Ni (2 at 2.60 and 6 at 2.61 Å) and 2 Sn at 2.60 Å [cuboctahedron]", "Sn": "12 Ni (4 at 2.60 and 8 at 2.61 Å) [cuboctahedron]"}, "shortest_distances_of_other_pairs_Å": {"Sc–Sn": 3.65, "Sn–Sn": 3.68, "Sc–Sc": 3.69}, "lowest_mixture_of_other_formulas": [{"formula": "ScNi4Sn", "space_group": "F-43m", "share_of_atoms": 0.5, "formation_energy_eV_per_atom": -0.379, "structure_is_from": "the Materials Project"}, {"formula": "Ni", "share_of_atoms": 0.292}, {"formula": "Ni3Sn2", "space_group": "Pnma", "share_of_atoms": 0.208, "formation_energy_eV_per_atom": -0.215, "structure_is_from": "the Materials Project"}], "energy_above_that_mixture_meV_per_atom": 28}, "notes_on_the_results": {"notes": ["The relaxed crystal is itself among the listed phases, one from Alexandria.", "The magnetic order is undecided, since the lowest states are too close to rank with confidence. DFT often gives a metal weak moments that the real one lacks, so this one's may not be real."]}, "run_times": {"relaxation_and_ground_state": ["The learned potential PET-OMat, first guess at the structure, which DFT may not use (12 atoms): 11 s on 4 vCPUs (AMD EPYC).", "r²SCAN single point, 9 runs (12 atoms): from 11 s (64 k-points, spin-polarised) to 47 s (200 k-points, spin-polarised, light settings) on 4 vCPUs, summing to 3.9 min.", "r²SCAN single point, 5 runs (spin-polarised): from 16 s (24 atoms, 100 k-points, light settings) to 47 s (24 atoms, 392 k-points) on 16 vCPUs (AMD EPYC), summing to 1.9 min.", "r²SCAN relaxation (12 atoms, 256 k-points, spin-polarised, 5 steps): 15 s on 16 vCPUs (AMD EPYC).", "r²SCAN single point, 4 runs (24 atoms, 100 k-points, spin-polarised, light settings): 66 s to 2.4 min each on 16 vCPUs (AMD EPYC), summing to 6.8 min.", "r²SCAN single point with band energies (12 atoms, 784 k-points, bands at 149 k-points, spin-polarised): 29 s on 16 vCPUs (AMD EPYC).", "r²SCAN single point with density of states (12 atoms, 128 k-points, 1,024-point k-mesh for the density of states, spin-polarised): 15 s on 16 vCPUs (AMD EPYC).", "r²SCAN+SOC single point with density of states (12 atoms, 128 k-points, 1,024-point k-mesh for the density of states): 39 s on 16 vCPUs (AMD EPYC).", "Together these used 3.0 vCPU-hours."]}}